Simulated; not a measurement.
{"formula": "Rh2Pt6Sn", "space_group": "P4_2/mnm", "property": "band gap", "method": {"name": "HSE06, without phonons or spin–orbit coupling", "program": "dft", "known_error": "In our tests HSE06 closed several narrow gaps, of up to 0.3 eV, and an optical one of 0.75 eV. A zero can also be false where the real crystal has a lower symmetry."}, "structure": {"cell": {"a": 8.372, "c": 3.938}, "sites": [["Rh", "4f", 0.3364, 0.3364, 0], ["Pt", "4g", 0.3315, 0.6685, 0], ["Pt", "8i", 0.0022, 0.3322, 0], ["Sn", "2a", 0, 0, 0]], "relaxed_in": "r²SCAN", "starting_structure": "a calculated one from the Alexandria database"}, "values": {"band_gap_eV": 0.0, "band_gap_with_spin_orbit_eV": null}, "ground_state": {"method": "r²SCAN", "program": "dft", "energy_above_hull_meV_per_atom": 25, "band_gap_eV": 0.0, "band_gap_with_spin_orbit_eV": 0.0, "magnetic_order": "none"}, "notes_on_the_results": {"notes": ["HSE06 with spin–orbit coupling wasn't run, since so plain a metal would have no gap with it either."]}, "run_times": {"this_property": ["HSE06 single point with band energies (18 atoms, 64 k-points, bands at 8 k-points): 81 s on 16 vCPUs (Intel Xeon)."]}}